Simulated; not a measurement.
{"material": "amorphous Si₅₆Al₂₃B₂₁ oxynitride with 40% N", "nominal_atomic_percent": {"Al": 9.26, "B": 8.46, "N": 23.89, "O": 35.84, "Si": 22.55}, "how_its_cells_were_made": "The learned potential PET-MAD-S 1.6 cooled 6 melts of about 98 atoms (starting temperature 4100 to 4500 K) at 110 to 120 K/ps, with its pressure corrected to DFT's, to 45% of their starting temperature, and then to 300 K in a few ps. VASP, in r²SCAN+rVV10 without spin, then relaxed each glass's atoms and volume at 0 K. Springs kept the hot anions from pairing. So fast a quench leaves more disorder than a real glass has, and the composition may really crystallise or unmix.", "caution": "Some of these results are doubtful; see the notes after them.", "cell": "Number 2 of 6. One cell's values scatter about the glass's.", "atoms_in_the_cell": {"Al": 9, "B": 9, "N": 24, "O": 35, "Si": 22}, "structure": {"method": "A learned potential's quench, last relaxed in r²SCAN+rVV10 by our DFT code.", "cubic_cell_side_angstrom": 10.225, "positions_angstrom": {"Al": [[9.46, 10.19, 4.26], [7.18, 6.86, 1.14], [5.6, 6.11, 2.92], [0.61, 4.22, 3.11], [5.8, 2.16, 1.6], [4.66, 9.13, 1.97], [1.3, 9.23, 5.63], [6.38, 0.08, 3.83], [4.93, 4.63, 10.22]], "B": [[1.09, 1.87, 4.61], [7.13, 8.73, 9.09], [7.07, 9.79, 0.92], [3.13, 7.26, 3.34], [0.12, 9.17, 8.28], [5.96, 7.36, 6.43], [4.35, 6.34, 8.01], [8.36, 2.12, 2.8], [7.81, 8.18, 4.98]], "N": [[9.49, 1.3, 3.0], [0.55, 3.19, 4.68], [8.89, 3.36, 9.77], [6.61, 8.41, 5.69], [4.04, 2.39, 2.05], [6.33, 0.83, 0.52], [3.08, 4.66, 0.57], [1.88, 1.39, 3.43], [6.05, 0.76, 5.62], [7.8, 4.55, 7.89], [8.81, 7.2, 5.36], [4.93, 7.56, 7.39], [1.16, 3.15, 1.45], [0.72, 0.77, 5.52], [6.95, 8.39, 0.15], [9.42, 2.67, 7.04], [7.47, 9.38, 8.02], [4.86, 2.83, 9.45], [0.44, 5.35, 6.6], [10.16, 5.92, 3.32], [8.36, 4.57, 5.16], [2.89, 6.43, 7.71], [2.18, 3.74, 8.4], [7.37, 6.47, 3.01]], "O": [[0.33, 8.36, 7.06], [4.88, 4.91, 3.9], [8.01, 9.22, 4.03], [5.04, 5.47, 8.71], [6.39, 9.36, 2.24], [7.1, 1.79, 8.23], [8.6, 0.24, 5.99], [9.03, 6.69, 8.26], [4.15, 2.33, 4.65], [2.89, 8.74, 5.85], [2.73, 9.03, 8.42], [6.45, 3.72, 1.04], [4.93, 0.2, 8.64], [2.09, 7.63, 2.56], [2.47, 4.34, 3.25], [8.49, 10.1, 0.93], [4.46, 0.09, 3.34], [2.97, 4.42, 5.93], [2.67, 1.27, 9.29], [8.21, 5.57, 0.39], [0.39, 5.27, 9.64], [9.9, 8.1, 1.73], [0.05, 0.28, 8.09], [3.94, 2.05, 7.06], [7.02, 1.74, 3.03], [4.41, 7.59, 2.94], [0.44, 8.74, 4.14], [2.92, 6.51, 4.46], [0.03, 8.67, 9.51], [5.56, 6.02, 1.14], [0.82, 0.26, 1.07], [8.64, 3.44, 2.31], [6.28, 6.06, 6.08], [6.01, 3.47, 6.17], [3.67, 9.46, 0.62]], "Si": [[0.75, 1.51, 2.1], [5.11, 2.13, 5.95], [7.06, 4.68, 6.34], [3.4, 4.95, 4.5], [1.63, 4.28, 9.96], [3.59, 1.48, 3.41], [8.58, 5.97, 4.1], [3.44, 2.53, 8.53], [3.31, 8.05, 7.25], [2.08, 5.02, 7.2], [8.04, 3.93, 0.85], [8.99, 5.22, 9.08], [9.81, 3.93, 5.88], [9.71, 6.82, 6.8], [9.89, 9.38, 0.72], [0.51, 7.49, 2.96], [2.87, 3.55, 1.8], [3.5, 10.09, 9.38], [6.99, 9.92, 6.53], [5.85, 1.43, 9.27], [8.22, 2.95, 8.28], [9.82, 1.08, 6.77]]}}, "density": {"method": "The volume that VASP's r²SCAN+rVV10 gave after the learned potential's quench.", "known_error": "It was 4% from the measured density (root mean square) in 45 oxide glasses and dense films.", "g_per_cm3": 2.88}, "thermal_conductivity": {"method": "Calculated by the harmonic theory of Allen and Feldman, in r²SCAN+rVV10 without spin, by our plane-wave PAW DFT code. That relaxed the cell's atoms again at its volume, to 0.003 eV/Å, and found its force constants by perturbation theory, at 500 eV and Γ. They were interpolated to 4×4×4 wavevectors, with the long-ranged forces of the Born charges. A mode's diffusivity sums its couplings to the others by the heat flux, and we gave that sum's delta function a Gaussian's standard deviation of 1.8 meV, which is four spacings of the lower half of the modes. The modes have Bose–Einstein statistics, and the structure is frozen at every temperature. Anharmonicity, the long free paths of sound waves, any electrons' heat and a film's interfaces are left out.", "known_error": "It usually reads low, and it failed its check on films. For about 55 bulk oxide glasses at room temperature, it gave a median 0.8 of the measured value, and 0.65 to 1.1 for eight in ten. About a quarter of those were measured as diffusivities, which we multiplied by our own heat capacities. For 19 oxide and nitride films the median was 0.8 too, but that range was 0.5 to 1.6, and it predicted the changes between one laboratory's films no better than assuming none. In–Zn and In–Ga–Zn oxides read 0.45 to 0.75, and no oxide of Hf or Zr could be checked. Other temperatures are nearly unchecked, and the cold values can be much lower still, as Si₃N₄'s was at 100 K.", "cautions": ["Some of these results are doubtful; see the notes after them."], "at_300_k_w_per_m_k": 1.19, "along_x_y_and_z_at_300_k_w_per_m_k": [1.09, 1.26, 1.23], "by_temperature_w_per_m_k": {"100 K": 0.467, "150 K": 0.731, "200 K": 0.932, "250 K": 1.08, "300 K": 1.19, "400 K": 1.35, "500 K": 1.44, "600 K": 1.5}, "notes_on_the_results": {"cautions": ["In this cell, halving or doubling the Gaussian changes the value at 100 K by 12%."]}}, "dielectric_response": {"method": "Perturbation theory in r²SCAN+rVV10 by our DFT code, on a shifted 2×2×2 mesh, with the ions' part from the harmonic modes at Γ. One soft mode can dominate that part in a cell.", "known_error": "These weren't themselves checked against measurements. In 356 oxide cells both constants were a median 2% above those of a method in VASP, whose static constant erred by about 25% against measured oxides. That one was 1.6 to 1.8 times too high for five of nine films with much La or Zr, and only 0.4 to 0.6 of the four highest measured constants, those of Nb₂O₅, SrTa₂O₆, LaLuO₃ and a bismuth borate.", "electronic_dielectric_constant": 3.2, "static_dielectric_constant": 7.19, "mean_born_charges_e": {"Al": 2.9, "B": 2.21, "N": -2.19, "O": -1.86, "Si": 3.27}}, "notes_on_the_results": {"caution": ["In this cell, as last relaxed in r²SCAN+rVV10 by our DFT code, boron has only two neighbours within 2 Å at 1 of 9 sites. The learned potential's fast quench often leaves such atoms, which a real glass needn't have. In r²SCAN+rVV10, cells with them typically have a harmonic mode at 1,800 to 2,100 cm⁻¹, which cells without them lack."]}, "run_times": ["r²SCAN+rVV10 relaxation, perturbation theory with a field and Allen–Feldman sums in our DFT code (99 atoms): 358 s on 16 vCPUs (AMD EPYC)."]}